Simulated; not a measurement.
{"formula": "La3PdCu2In3", "space_group": "P-62m", "property": "orbital make-up of the electronic states", "method": {"name": "r²SCAN, with Löwdin's projections of the states", "program": "our DFT code", "known_error": "In our tests on 61 crystals, our DFT code and VASP agreed within 0.05 eV on a centre and 1 point on a share nine times in ten, but another choice of orbitals often changes a share by 10 to 60% of itself, and typically moves a centre by 0.1 eV, or by 0.3 for an early metal's d and 0.7 for a metal's p."}, "notes": ["Our DFT code projects the states on free atoms' orbitals, made orthogonal by Löwdin's method, and our own script averages over energy, so counts and shares are approximate.", "A shell's centre is the mean energy of the middle 80% of its filled states, over all its element's atoms, and its marks are the means around their 10% and 90% points. Its count includes its share of the bonds, so a formally empty shell has one too.", "Energies are from the Fermi level, and states are counted down to −12 eV, or −17 for La 5d, In 5s and In 5p. A shell may have gaps between its marks, so its centre is a mean and needn't be a level. Weight in a distant band can pull a mark far out, and the centre too.", "Densities of states are of both spins, and are converged to about 5%, except beside narrow peaks and in dips. Those at the Fermi level are averaged over about 0.1 eV, so beside a steep edge they take in its tail.", "The rest of the states lies in shells that aren't named, such as most elements' outer s, or in no orbital, as between the atoms. Most metals' empty p shells aren't projected on, so their neighbours' counts and shares take in part of that weight.", "The d shell of La is wide enough to take in part of the neighbours' states, so its weight in the filled states and at the Fermi level can be too high.", "The f shell of La is empty in the free atom, so its count is mixed in from other states, and its weight in the filled states and at the Fermi level depends much on the projection.", "These states are calculated without spin–orbit coupling, which would split In 5p."], "values": {"filled_shells": {"La 5d": {"electrons_per_atom": 2.2, "centre_eV": -2.03, "lower_mark_eV": -5.1, "upper_mark_eV": -0.3}, "La 4f": {"electrons_per_atom": 0.2, "centre_eV": -1.42, "lower_mark_eV": -3.6, "upper_mark_eV": -0.2}, "Pd 4d": {"electrons_per_atom": 9.2, "centre_eV": -3.14, "lower_mark_eV": -4.2, "upper_mark_eV": -2.1}, "Cu 3d": {"electrons_per_atom": 9.7, "centre_eV": -3.23, "lower_mark_eV": -3.5, "upper_mark_eV": -2.9}, "In 5s": {"electrons_per_atom": 1.1, "centre_eV": -5.55, "lower_mark_eV": -7.3, "upper_mark_eV": -2.1}, "In 5p": {"electrons_per_atom": 2.2, "centre_eV": -2.02, "lower_mark_eV": -4.9, "upper_mark_eV": -0.3}}, "states_at_the_fermi_level_per_eV_per_atom": 0.59, "mean_states_per_eV_per_atom_in_ranges_from_the_fermi_level": {"−1.5 to 0 eV": 0.62, "−0.3 to 0 eV": 0.61, "0 to 0.3 eV": 0.69, "0 to 1.5 eV": 0.63}, "shares_at_the_fermi_level_percent": {"La 5d": 47, "In 5p": 30, "La 4f": 4, "Cu 3d": 3, "Pd 4d": 3, "In 5s": 1, "the rest": 11}, "states_at_the_fermi_level_per_eV_per_atom_of_its_element": {"La 5d": 0.84, "La 4f": 0.08, "Pd 4d": 0.14, "Cu 3d": 0.071, "In 5s": 0.022, "In 5p": 0.54}}, "structure": {"cell": {"a": 7.682, "c": 4.203}, "sites": [["La", "3f", 0.4157, 0, 0], ["Pd", "1a", 0, 0, 0], ["Cu", "2d", "1/3", "2/3", 0.5], ["In", "3g", 0.7533, 0, 0.5]], "relaxed_in": "r²SCAN", "starting_structure": "a calculated one from the Open Quantum Materials Database"}, "ground_state": {"method": "r²SCAN", "program": "our DFT code", "energy_above_hull_meV_per_atom": 31, "magnetic_order": "none"}, "notes_on_the_results": {"notes": ["Within 1.5 eV of the Fermi level the density of states, per eV and atom and averaged over about 0.1 eV, is highest (0.83) at +0.40 eV. It stays above half of that from −1.38 to +0.62 eV. Within 1.5 eV of the Fermi level it is lowest (0.28) at +0.75 eV."]}, "run_times": {"this_property": ["Our DFT code, r²SCAN single point with density of states (9 atoms, 324 k-points, 1,600-point k-mesh for the density of states): 23 s on 16 vCPUs (AMD EPYC)."]}}